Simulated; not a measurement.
{"formula": "NbNi6Al", "space_group": "P-6m2", "property": "optical response and colour of a metal", "method": {"name": "r²SCAN", "program": "dft", "known_error": "In our tests on 21 metals, its reflectance near 633 nm missed the measured one by 4 percentage points in the median, but by 19 to 28 in copper, TiN and AuAl₂, and in an earlier test by 38 in VN."}, "notes": ["The spectrum is that of independent particles, without local fields or spin–orbit coupling. The free electrons' damping isn't calculated, but taken as 0.1 eV. The transitions between bands are smeared by 0.1 eV, and their lifetimes, which would smooth peaks and dips, are left out.", "A reflectance is a flat surface's at normal incidence, and the colour is that of its mirror reflection in daylight. They and ε are means over polarisations. The film is free-standing and has that mean ε, and the sunlight is AM1.5G. The sphere is far smaller than the wavelength, and a value for a range is a mean over photon energy. The dip is the lowest clear local minimum from 390 to 750 nm, and its place is only rough.", "The lowest plasmon is taken as the first energy at which ε₁ rises through zero with an ε₂ under 2, or under 5 if that zero is sharp. The strongest peak of energy loss can lie far higher. Over 8 eV ε₁ often grazes zero, so the plasmon can be many eV wide, and another zero could have counted. Its energy hasn't been tested against measurement."], "structure": {"cell": {"a": 5.07, "c": 4.133}, "sites": [["Nb", "1a", 0, 0, 0], ["Ni", "3j", 0.5036, 0.4964, 0], ["Ni", "3k", 0.8273, 0.1727, 0.5], ["Al", "1d", "1/3", "2/3", 0.5]], "relaxed_in": "r²SCAN", "starting_structure": "a calculated one from the Alexandria database"}, "values": {"unscreened_plasma_energy_of_free_electrons_eV": 1.88, "least_unscreened_plasma_energy_over_polarisations_eV": 1.7, "polarisation_of_plasmon_and_onset": "along c", "lowest_plasmon_eV": 16.31, "interband_onset_eV": null, "reflectance_percent": {"450 nm": 60, "550 nm": 61, "633 nm": 64, "650 nm": 64}, "permittivity_at_633_nm": {"ε1": -0.6, "ε2": 39}, "dip_in_reflectance": {"wavelength_nm": 480, "reflectance_percent": 59}, "interband_ε2": {"0.5 eV": 55, "0.75 eV": 66, "1 eV": 57, "1.25 eV": 48, "1.5 eV": 37, "2 eV": 37, "3 eV": 22, "5 eV": 8.0}, "plasmonic_quality_−ε1/ε2_at_633_nm": 0.02, "colour_CIELAB": {"L*": 83, "a*": 1, "b*": 2, "C*": 2}, "sunlight_absorbed_by_an_opaque_piece_percent": 37, "daylight_through_a_10_nm_film_percent": 13, "width_of_hyperbolic_range_eV": 0.0, "absorption_of_a_small_sphere_in_water_um2_per_um3": {"400 to 700 nm": 10, "700 to 1350 nm": 3.0}, "mean_interband_ε2_from_800_to_2500_nm": 54}, "ground_state": {"method": "r²SCAN", "program": "dft", "energy_above_hull_meV_per_atom": 52, "magnetic_order": "none"}, "notes_on_the_results": {"notes": ["The free electrons' plasma energy is 1.88 eV (1.7 across c and 2.2 along c). The plasmon is given for light polarised along c, where the crystal conducts best. That polarisation's ε₁ first rises through zero at 0.21 eV, but with an ε₂ of 75 that is too damped to count as a plasmon. The lowest zero that is sharp, or has little loss, is the plasmon at 16.31 eV.", "Up to 8 eV, the mean ε₂ of the transitions between bands has a local peak of 67 at 0.7 eV. For light polarised along c, the ε₂ of the transitions between bands is already over 1 at 0.3 eV, the lowest energy that is looked at, so no onset is given. A clear window, in which it stays under 1 just above the plasmon, is looked for only where the plasmon lies under 5 eV.", "At 633 nm, by axis, ε is 1.1 + 46i across c and −4.0 + 24i along c. Depending on the polarisation, it reflects 66% across c and 60% along c, a contrast of 6 points.", "The absorption of a small sphere of it in water has no strong, clear peak between 0.5 and 5 eV, but rises to 66 μm² per μm³ by 5 eV. The sphere's plasmon needs ε₁ near −3.5 and a small ε₂.", "From 1.39 eV to 1.97 eV, ε₁ is negative for one polarisation and positive for another, and that is the widest of several such stretches. But to count as hyperbolic it has to be larger in size than ε₂ in both, and no such range is 0.05 eV wide. Within that stretch it comes nearest at 1.88 eV, where ε is 8.2 + 48i across c and −4.6 + 26i along c.", "The remaining notes are on the crystal's structure and ground state.", "The crystal lies 52 meV per atom above another structure of this formula, one from Alexandria in space group P4/mmm."]}, "run_times": {"this_property": ["r²SCAN single point with independent-particle optics (8 atoms, 891 k-points, 129 bands, k·p interpolation between the k-points): 3.7 min on 4 vCPUs (Intel Xeon)."]}}